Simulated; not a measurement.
{"formula": "V2AlC", "space_group": "P6_3/mmc", "property": "the optical frequencies, with the atoms that move in each", "method": {"name": "lattice dynamics at Γ, starting from the crystal as relaxed in BLYP", "program": "our DFT code", "run_in": "BLYP", "as_run": ["Our DFT code calculated the vibrations at Γ by perturbation theory in BLYP, for the relaxed crystal."], "in_general": "The harmonic frequencies at the zone centre of the primitive cell are calculated in the ground state's own method and magnetic order, for a metal or an insulator. They leave out the longitudinal shift, anharmonicity and the rest of the zone, so they can't show that a crystal is stable. Against 15 or more crystals' measurements, r²SCAN's and HSE06's highest frequency was typically 2 or 3% off, more if soft. Our DFT code gives the force constants, or VASP the forces on displaced atoms, from which our own scripts take them. The scripts impose the crystal's symmetry and the acoustic sum rule, and find the modes."}, "notes": ["Our DFT code calculated the vibrations at Γ by perturbation theory in BLYP, for the relaxed crystal."], "structure": {"cell": {"a": 2.951, "c": 13.175}, "sites": [["V", "4f", "1/3", "2/3", 0.5853], ["Al", "2c", "1/3", "2/3", 0.25], ["C", "2a", 0, 0, 0]], "relaxed_in": "BLYP", "starting_structure": "a calculated one from the Materials Project"}, "values": {"lowest_optical_vibration_at_Γ_in_cm⁻¹": 101, "highest_vibration_at_Γ_without_the_longitudinal_shift_in_cm⁻¹": 651}, "notes_on_the_results": {"notes": ["Optical vibrations at Γ in cm⁻¹, each with the element that has the largest share of its kinetic energy: 101 (×2, 90% V), 149 (×2, 90% Al), 154 (90% V), 178 (×2, 81% Al), 236 (×2, 90% V), 237 (×2, 100% V), 249 (66% Al), 327 (81% Al), 338 (100% V), 357 (66% V), 615 (90% C), 615 (90% C), 650 (×2, 90% C), 651 (×2, 90% C).", "Each element's frequency in cm⁻¹, if one of its atoms moved in every primitive cell, all in step, with the other atoms held, as a root mean square over sites and directions: V 250, Al 213 and C 607. That leaves out the forces between an atom and its own copies, the nearest 3.0 Å away, so an atom that moved alone could be far faster. The root mean square of all the frequencies at Γ, with the three acoustic ones as zero, is 367 cm⁻¹."]}, "run_times": {"this_calculation": ["Our DFT code, BLYP DFPT Γ-point phonons with their ground state (8 atoms, 1,156 k-points): 44 s on 16 vCPUs (AMD EPYC)."]}}